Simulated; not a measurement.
{"formula": "BaGeP2", "space_group": "C2/c", "property": "band gap", "method": {"name": "HSE06, without phonons or spin–orbit coupling, but for the values that name the coupling", "program": "dft", "known_error": "In our tests on 150 semiconductors to which it gave 1 to 4 eV, HSE06 missed the measured gap by 0.3 eV on average, and was up to about 1 eV too narrow in ionic ones."}, "notes": ["HSE06's band edges were sought on its k-mesh, at points where the ground state's bands lie at or near their edges, and where its own levels pointed to a narrower gap. So a place that symmetry doesn't fix is usually taken from those bands, and is only rough.", "Coordinates of k are in the reciprocal axes of the conventional cell."], "structure": {"cell": {"a": 10.617, "b": 10.615, "c": 14.821, "beta": 100.19}, "sites": [["Ba", "8f", 0.0357, 0.1866, 0.3958], ["Ba", "8f", 0.2162, 0.4366, 0.1128], ["Ge", "8f", 0.1032, 0.1885, 0.6644], ["Ge", "8f", 0.1455, 0.4375, 0.8343], ["P", "4e", 0, 0.4253, 0.25], ["P", "4e", 0, 0.948, 0.25], ["P", "8f", 0.0458, 0.3138, 0.9317], ["P", "8f", 0.2056, 0.0619, 0.5693], ["P", "8f", 0.2389, 0.187, 0.2506]], "relaxed_in": "r²SCAN+rVV10", "starting_structure": "a calculated one from the Alexandria database"}, "values": {"band_gap_eV": 1.43, "gap_type": "indirect", "valence_top_at": "near k = (0.19, 0.17, −0.11)", "conduction_bottom_at": "Γ", "least_direct_gap_eV": 1.46, "least_direct_gap_at": "Γ", "band_gap_with_spin_orbit_eV": 1.42}, "ground_state": {"method": "r²SCAN+rVV10", "program": "dft", "energy_above_hull_meV_per_atom": 25, "band_gap_eV": 1.01, "magnetic_order": "none"}, "notes_on_the_results": {"notes": ["At their nearest, the two edges' k-points lie 0.15 Å⁻¹ apart.", "The gap with spin–orbit coupling is HSE06's, less the 0.01 eV that the coupling takes from the gap in r²SCAN on this structure."]}, "run_times": {"this_property": ["HSE06 single point with band energies (32 atoms, 16 k-points, bands at 4 k-points): 49 s on 32 vCPUs (AMD EPYC).", "r²SCAN single point (32 atoms, 16 k-points): 26 s on 4 vCPUs (Intel Xeon).", "r²SCAN single point (32 atoms, 48 k-points): 17 s on 16 vCPUs (AMD EPYC).", "r²SCAN single point with band energies, 2 runs (32 atoms, 16 k-points): 22 s (bands at 20 k-points) and 40 s (bands at 52 k-points) on 16 vCPUs (AMD EPYC).", "r²SCAN+SOC single point with band energies (32 atoms, 16 k-points, with a search for the band edges over many further k-points): 34 s on 16 vCPUs (AMD EPYC).", "Together these used 58 vCPU-minutes.", "Of these, the runs added for a study of the band edges with spin–orbit coupling (methods run: r²SCAN, r²SCAN+SOC) used 32 vCPU-minutes.", "A calculation may also rest on runs that weren't added for it."]}}